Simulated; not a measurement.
{"formula": "PdCu3", "space_group": "Pm-3m", "property": "electric field gradients and quadrupole couplings", "method": {"name": "r²SCAN", "program": "dft", "known_error": "In our tests on 74 crystals, 83 quadrupole couplings of various elements lay typically 10% from the measured ones, and within 25% four times in five, though small ones can be far off."}, "notes": ["The gradients are for atoms at rest. Vzz is the tensor's principal value of largest size. A coupling is the size of eQVzz/h, for the isotope's tabulated quadrupole moment Q (Stone, IAEA, INDC(NDS)-0833, 2021)."], "values": {"sites": {"Pd": {"Vzz_1e21_V_per_m2": 0.0}, "Cu": {"Vzz_1e21_V_per_m2": 2.78, "asymmetry": 0.0, "Vzz_axis": "along ⟨100⟩", "isotope": "63Cu", "quadrupole_coupling_size_MHz": 14.8, "highest_NQR_line_MHz": 7.4}}}, "structure": {"cell": {"a": 3.673}, "sites": [["Pd", "1a", 0, 0, 0], ["Cu", "3c", 0, 0.5, 0.5]], "relaxed_in": "r²SCAN", "starting_structure": "a measured one from the Crystallography Open Database"}, "ground_state": {"method": "r²SCAN", "program": "dft", "energy_above_hull_meV_per_atom": 0, "magnetic_order": "none"}, "notes_on_the_results": {"notes": ["By Löwdin's projections, Cu's d orbitals hold 9.80 electrons, and dxy + dx²−y² − (dxz + dyz)/2 − dz² is 0.00, with z along the axis of Vzz. These counts move charge from anions to cations, so they compare only between sites with like neighbours, and to about 0.03 electron. A positive imbalance makes Vzz more positive, but uneven p orbitals, which aren't counted, often outweigh it."]}, "run_times": {"this_property": ["r²SCAN single point with electric field gradients, 2 runs (4 atoms): 14 s (8,788 k-points) and 48 s (21,296 k-points) on 4 vCPUs.", "r²SCAN single point (4 atoms, 4,394 k-points): 13 s on 4 vCPUs (AMD EPYC).", "Together these used 5.0 vCPU-minutes."]}}